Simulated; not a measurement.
{"formula": "FrLiMnSe2", "space_group": "I-4m2", "property": "magnetocrystalline anisotropy and orbital moments", "method": {"name": "r²SCAN with spin–orbit coupling, in the projected form, by second variation", "program": "dft", "known_error": "On insulators with first-row d³ or high-spin d⁵ ions in our tests, it missed the measured anisotropy by up to 0.35 meV per magnetic atom. On eight of those in the DFT code, second variation missed by up to 0.13 meV, which was half of that crystal's measured value, and gave the wrong sign for one with a tiny anisotropy. r²SCAN has no unique form for spins that can tilt. On 60 random magnets with small cells, in the DFT code but with older PAW data and coarser k-meshes, the spin–orbit part in its multicollinear form, which we trust less, differed from the projected form's by a median of 21%, and had the other sign for 6. In the projected form, second variation came within 10% of self-consistent runs for 56 of the 58 of those that had both."}, "notes": ["In the calculated order, spins are opposed in all of the Mn–Mn pairs at 4.29 Å and in none at 6.07 Å. The real crystal's pattern can be another.", "With so heavy an element, second variation can be a third off a self-consistent result.", "The anisotropy is for 0 K, and includes the dipolar energy. We haven't tested the orbital moments against measurements.", "The remaining notes are on the crystal's structure and ground state.", "Nearly all the compounds of Fr from which the hull is built are copies of like elements' compounds, so a missing competing phase is likelier than usual.", "Without a U, the gap in r²SCAN+rVV10 of a compound with moments on an open d shell can be several times too narrow.", "r²SCAN+rVV10 can choose the wrong magnetic order, or give one to a crystal that really has none."], "values": {"anisotropy_constant_MJ_per_m3": 0.15, "anisotropy_energy_meV_per_magnetic_atom": 0.13, "easy_axis": "c", "hard_axis": "[110]", "direction_is_clear_of_the_known_error": false, "orbital_moments_μB": {"spins along c": {"Mn": 0.019}, "spins along [1 −1 0]": {"Mn": 0.014}}}, "structure": {"cell": {"a": 4.291, "c": 14.673}, "sites": [["Fr", "2a", 0, 0, 0], ["Li", "2c", 0, 0.5, 0.25], ["Mn", "2d", 0, 0.5, 0.75], ["Se", "4e", 0, 0, 0.344]], "relaxed_in": "r²SCAN+rVV10", "starting_structure": "a guess, made by putting other elements into another crystal's structure, with its cell estimated from like compounds, by learned potentials and a fit to DFT's volumes"}, "ground_state": {"method": "r²SCAN+rVV10", "program": "dft", "energy_above_hull_meV_per_atom": 0, "magnetic_order": "antiferromagnetic"}, "notes_on_the_results": {"notes": ["Spin–orbit coupling is added to the collinear state by second variation. In r²SCAN the spin moments within atomic spheres are Mn ±4.22 μB. Without spin–orbit coupling, and on a rough k-mesh, the gap is about 2.4 eV.", "The easiest direction comes out as c. Spins along [1 −1 0] cost 0.130 meV per magnetic atom more, and along [110], the hardest, 0.141. The barrier between the first two is K = 0.154 MJ/m³. In our tests on insulators semilocal functionals have missed by as much as this K, so which direction is easiest is in some doubt. The order has less symmetry than the crystal, and this is for the domain whose spins are reversed by the shortest step along [1 −1 1] and kept by that along [111].", "In meV per magnetic atom, the energy along [1 −1 0] less that along c is made of +0.103 from spin–orbit coupling in second variation and +0.026 from the dipolar fields between the atoms (without a sample's shape). Half the change in each element's spin–orbit energy is Fr −0.006, Li +0.000, Mn +0.068, Se +0.045. That splits what two elements cause together equally between them, and would add up to the first part if second order were exact.", "Orbital moments are means over a site's atoms, projected on orthogonalised (Löwdin) atomic orbitals, in second variation, and positive where parallel to the atom's spin.", "The dipolar part is summed over the spin density of the run without spin–orbit coupling. It leaves out each atom's field on itself, taking an atom to be all the points that lie nearest to it. With touching spheres as the atoms, it would be +0.029 meV per magnetic atom, in place of +0.026.", "In its projected form, r²SCAN sees the spin density only along the direction that is being tested, so a tilt of the spins away from that direction has no exchange field.", "The finest k-mesh has 288 points, with a smearing of 0.05 eV. The directions are compared by their free energies at that smearing. The PAW data and the cutoff, of 528 eV, are the defaults of the DFT code."]}, "run_times": {"this_property": ["r²SCAN single point (10 atoms, 36 k-points, spin-polarised): 22 s on 4 vCPUs (Intel Xeon).", "NumPy and SciPy, dipolar sum over the spin density: 9 s on 4 vCPUs (Intel Xeon).", "r²SCAN single point with force-theorem magnetic anisotropy, continued from the converged state, 2 runs (10 atoms, 36 k-points, spin-polarised): 79 s and 3.9 min (288-point k-mesh for the non-self-consistent bands) on 4 vCPUs (Intel Xeon).", "Together these used 23 vCPU-minutes."]}}